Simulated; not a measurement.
{"title": "Diffusion of Na through HfN, by Hf vacancies", "series": ["Guests in HfN, on the Hf site", "Na in conducting nitrides, on a metal's site"], "method": "Plane-wave PAW DFT in our DFT code, in a neutral periodic cell of the ideal crystal, of fixed size, at 0 K, with no zero-point energy or spin–orbit coupling. The learned potential PET-OMat-S 1.0 proposed starting structures, and gives none of the values. r²SCAN relaxed them with quicker settings: a 2×2×2 k-mesh, a smearing of 0.2 eV, coarser grids, larger cores for a host's late metals, and plane waves that fade out around 390 eV. r²SCAN's energies are single points at those structures, on a 6×6×6 mesh (interpolated from a coarser one) with that cutoff at 510 eV and a search for lower electronic and magnetic states, and are extrapolated from a smearing of 0.1 eV to none. PBEsol, RPBE and optB86b-vdW gave single points on the coarse mesh, with spin only where r²SCAN has moments and with those structures stretched to each one's own lattice, and take r²SCAN's correction for the mesh.", "search": "The potential found 4 forms and tried 29 paths between them. r²SCAN then made 5 relaxations, screened the saddles that could matter by single points, and made 2 climbing-image elastic bands, from bent starts. No saddle's vibrations were calculated. The search allows one vacancy, within 5.8 Å of the guest, and at most one host atom on a wrong site, so it leaves out clusters of vacancies. This is diffusion through the perfect lattice, while in a real film grain boundaries are often much faster.", "definitions": "The migration barrier is the highest saddle of the lowest path found on which the guest can travel without end, over the defect's lowest form. The pair has to travel as a whole, so the vacancy must also get round the guest, or leave it and come back. A binding energy is positive where the two attract. The activation energies are the highest saddle over the lone guest on its site, with and without the cost of making the vacancy, and hold at low temperature while few guests are paired. But where a vacancy costs less than the binding energy, most guests on these sites are paired in equilibrium, so the one with equilibrium vacancies counts from the pair, and equals the migration barrier. Clusters aren't allowed for. A guest that prefers another sort of site has to pay that difference too. A removed host atom goes to a reservoir at either of two limits. Each is where the host meets that pure element (hexagonal close-packed Hf; N₂ gas) or, if that comes first, where the other element's vacancies cost nothing. Each method has its own limits, which are named as in r²SCAN. These are outer bounds, which ignore antisites, the host's other compounds and any that the guest would form. A relaxation volume is by how much the defect would swell a free crystal, and directions are on the conventional cell's three axes.", "known_errors": "Against measurements, the main method's activation energies with equilibrium vacancies, taken at a pure element's chemical potential or midway between the two and not at these records' narrower limits, were 51% off on average (2.25 eV, and at worst 101% too high, for Mo in MoSi₂) for 10 cases in TiC, ZrC, NbC, NiAl, MoSi₂, TiSi₂, CoSi₂ and TiN, and 9 were too high. That misses our mark for the values. The other functionals erred alike. The cell's size and the search's limits explain a part. The rest, which wasn't tested, is probably that real samples are off stoichiometry, and diffuse by clusters of defects or along boundaries. So diffusion in a real film may be many decades faster. The barrier wasn't checked apart from the other terms. In tests, a final mesh 1.6 times as dense moved 9 barriers by 0.01 eV on average (0.4% of their size, and 0.03 eV at most), and 21 vacancies' formation energies by 0.03 eV on average (1.4% of their size, and 0.13 eV at most). Cells of twice the size moved 14 barriers by 0.09 eV on average (3.0% of their size, and 0.39 eV at most), and 12 vacancies' formation energies by 0.07 eV on average (2.3% of their size, and 0.29 eV at most). VASP in our DFT code's place moved 7 barriers by 0.01 eV on average (0.3% of their size, and 0.02 eV at most), and 4 vacancies' formation energies by 0.01 eV on average (0.3% of their size, and 0.02 eV at most). The search can miss a lower path or form. Of 53 routes that a test searched again, twice as hard and with other potentials, 4 ended with a saddle or a resting form over 0.1 eV lower, and 2 with one that much higher, by up to 23% of the barrier. Binding energies are less sure in proportion. The denser mesh moved 7 of them by 0.03 eV on average (9% of their size, and 0.06 eV at most), and the larger cells moved 10 by 0.04 eV (10%, and 0.14 eV at most).", "host": {"name": "HfN", "structure": "rock salt", "space_group": "Fm-3m (225)", "r²SCAN lattice constants, Å": [4.526, 4.526, 4.526], "r²SCAN bulk modulus, GPa": 282, "supercell": "128 sites, at least 12.8 Å from their images", "formation energy, eV per atom": {"r²SCAN": -1.88, "PBEsol": -1.88, "RPBE": -1.46, "optB86b-vdW": -1.88}, "r²SCAN mean Bader charges, e": {"Hf": 2.02, "N": -2.02}, "r²SCAN chemical potentials, in eV from the pure elements'": {"Hf-rich (where N vacancies cost nothing)": {"Hf": -0.43, "N": -3.33}, "N-rich (where Hf vacancies cost nothing)": {"Hf": -1.31, "N": -2.44}}}, "values": {"migration barrier, eV": {"r²SCAN": 4.16, "PBEsol": 4.28, "RPBE": 3.91, "optB86b-vdW": 4.18}, "vacancy's formation energy, eV": {"against pure Hf": {"r²SCAN": 1.31, "PBEsol": 2.24, "RPBE": 1.14, "optB86b-vdW": 1.97}, "Hf-rich (where N vacancies cost nothing)": {"r²SCAN": 0.89, "PBEsol": 1.9, "RPBE": 0.77, "optB86b-vdW": 1.66}, "N-rich (where Hf vacancies cost nothing)": {"r²SCAN": 0.0, "PBEsol": 0.0, "RPBE": 0.0, "optB86b-vdW": 0.0}}, "activation energy with equilibrium vacancies, eV": {"Hf-rich (where N vacancies cost nothing)": {"r²SCAN": 5.07, "PBEsol": 6.17, "RPBE": 4.66, "optB86b-vdW": 5.83}, "N-rich (where Hf vacancies cost nothing)": {"r²SCAN": 4.19, "PBEsol": 4.28, "RPBE": 3.91, "optB86b-vdW": 4.18}}, "binding energy of the lowest pair, eV": {"r²SCAN": -0.02, "PBEsol": 0.01, "RPBE": 0.01, "optB86b-vdW": 0.01}, "activation energy at a fixed concentration of vacancies, eV": {"r²SCAN": 4.19, "PBEsol": 4.27, "RPBE": 3.9, "optB86b-vdW": 4.18}, "r²SCAN binding energy of a pair 5.54 Å apart, eV": -0.02, "the path's highest hop that moves the guest": {"in which": "the guest moves 3.05 Å", "its top over the lowest pair, eV": {"r²SCAN": 2.58, "PBEsol": 2.55, "RPBE": 2.33, "optB86b-vdW": 2.55}}, "directions": "That barrier is for travel in all three dimensions.", "agreement": "r²SCAN, PBEsol, RPBE and optB86b-vdW put the migration barrier from 3.91 to 4.28 eV, a spread of 9% of r²SCAN's value."}, "rates": {"about": "Each is log₁₀ of a rate in s⁻¹, as ν exp(−E/kT) with that functional's energy. ν is 3.4 THz, the frequency in a sine-shaped well of the limiting hop's r²SCAN height, length and mass. That leaves out the entropy and the number of equivalent hops, which can add two or more decades, and an error of 0.1 eV is 0.75 decades at 400 °C.", "one pair's passages over the highest saddle": {"100 °C": {"r²SCAN": -43.7, "PBEsol": -45.3, "RPBE": -40.2, "optB86b-vdW": -44.0}, "400 °C": {"r²SCAN": -18.7, "PBEsol": -19.5, "RPBE": -16.7, "optB86b-vdW": -18.8}, "800 °C": {"r²SCAN": -7.0, "PBEsol": -7.6, "RPBE": -5.8, "optB86b-vdW": -7.1}}}, "the lowest form, in r²SCAN": {"form": "The guest is on a site of Hf, 0.01 Å from its centre. Empty site: Hf (5.5 Å from the guest).", "guest's nearest atoms' distances, Å": {"N": [2.33, 2.33, 2.33, 2.33, 2.33, 2.34]}, "guest's Bader charge, e": 0.82, "guest's Bader volume, Å³": 6.3, "guest's moment, μB": 0.0, "relaxation volume, Å³": -2.7, "atoms around the guest (x y z from it, Å)": "N 0.00 0.00 2.33; N 2.33 0.00 0.00; N 0.00 2.33 0.00; N 0.00 -2.33 -0.01; N -2.33 0.00 -0.01; N -0.01 -0.01 -2.34; Hf 2.23 2.23 -0.06; Hf 0.00 -2.24 2.24; Hf -2.24 0.00 2.24; Hf 2.24 -2.24 -0.01; Hf -2.24 2.24 -0.01; Hf 2.24 0.00 -2.25; Hf 0.00 2.24 -2.25; Hf -2.25 -2.25 -0.01; Hf 0.00 -2.24 -2.25; Hf -2.25 0.00 -2.25; Hf 2.24 0.04 2.29; Hf 0.04 2.24 2.29"}, "the highest saddle, in r²SCAN": {"on a hop in which": "an atom of Hf moves 3.01 Å", "that atom's nearest atoms' distances, Å": {"N": [1.98, 2.01, 2.13, 2.32], "Na": [2.52]}, "guest's nearest atoms' distances, Å": {"N": [2.2, 2.22, 2.24, 2.36, 2.42, 2.58], "Hf": [2.52]}, "guest's Bader charge, e": 0.81, "guest's Bader volume, Å³": 6.1, "guest's moment, μB": 0.0, "relaxation volume, Å³": 3.5, "atoms around the guest (x y z from it, Å)": "N 0.12 0.14 -2.19; N 0.11 -2.22 0.17; N -2.23 0.13 0.17; N 2.33 0.28 0.27; N 0.19 2.41 0.18; Hf 1.03 1.38 1.84; N -0.08 -0.08 2.58; Hf 0.12 -2.12 -2.09; Hf -2.14 0.14 -2.09; Hf -2.14 -2.13 0.17; Hf 2.35 -2.03 0.23; Hf 2.36 0.15 -2.09; Hf -2.10 2.37 0.22; Hf 0.12 2.39 -2.11; Hf 0.15 -2.17 2.42; Hf -2.19 0.15 2.42"}, "path": {"about": "Energies here are r²SCAN's with the quicker settings, over form A, which is the lowest with the final ones. These hops can be repeated without end, and each round advances the guest by 1.6 Å along [1 0 1] on average.", "forms": {"A": {"energy, eV": 0.0, "form": "The guest is on a site of Hf, 0.01 Å from its centre. Empty site: Hf (5.5 Å from the guest)."}, "B": {"energy, eV": 0.38, "form": "The guest is on a site of Hf, 0.08 Å from its centre. Empty site: Hf (3.1 Å from the guest)."}}, "hops": [{"from": "B", "to": "B", "in which": "an atom of Hf moves 3.01 Å", "top, eV": 4.15}, {"from": "B", "to": "B", "in which": "the guest moves 3.05 Å", "top, eV": 2.55}]}, "run_times": ["r²SCAN relaxation of the perfect supercell, in our DFT code (128 atoms): 129 s on 16 vCPUs (AMD EPYC).", "r²SCAN single points at the full cutoff, on the fine mesh with a search for lower electronic states, and on the coarse mesh, in our DFT code (128 atoms): 49 s on one H100.", "single points in PBEsol, RPBE, optB86b-vdW, in our DFT code, 4 runs (127 to 128 atoms): 206 to 4,300 s each on 8 vCPUs (AMD EPYC, Intel Xeon).", "relaxations of a reference crystal or molecule in each functional, in our DFT code, 8 runs (2 atoms): 7 to 22 s each on 8 vCPUs (AMD EPYC).", "a search for forms and paths with the learned potential PET-OMat-S 1.0, which only proposes structures (127 atoms): 377 s on 8 vCPUs (Intel Xeon).", "a stretch of the search for the lowest path, which is many r²SCAN relaxations and elastic bands, in our DFT code, 2 runs (127 atoms): 618 to 3,149 s each on 16 vCPUs (AMD EPYC, Intel Xeon).", "r²SCAN single points at the full cutoff, on the fine mesh with a search for lower electronic states, and on the coarse mesh, in our DFT code, 6 runs (127 to 128 atoms): 580 to 1,375 s each on 32 vCPUs (AMD EPYC, Intel Xeon).", "a search for single sites' forms with the learned potential PET-OMat-S 1.0, which only proposes structures, 2 runs (127 to 128 atoms): 83 to 274 s each on 4 vCPUs (AMD EPYC, Intel Xeon).", "r²SCAN relaxations of one site, in our DFT code, 2 runs (127 to 128 atoms): 121 to 208 s each on 8 vCPUs (AMD EPYC)."]}